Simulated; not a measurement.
{"material": "ZrO2 with Gd on 12.5% of the cation sites and compensating vacancies on 3.12% of the O sites, as a (111) film at -2% biaxial strain", "series": ["ZrO2 with 2n Gd on cation sites and n anion vacancies, in a cell of 32 formula units, as a (111) film at -2% strain: the number n changes", "Fluorite oxides with 4 Gd on cation sites and 2 anion vacancies, in a cell of 32 formula units, as a (111) film at -2% strain: the host changes", "ZrO2 with 4 X on cation sites and 2 anion vacancies, in a cell of 32 formula units, as a (111) film at -2% strain: the element X changes", "ZrO2 with 4 Gd on cation sites and 2 anion vacancies, in a cell of 32 formula units, as a (111) film: the strain changes"], "method": "Plane-wave PAW DFT in our DFT code, with static nuclei, in a neutral periodic cell of 32 formula units, Zr28Gd4O62. Structures were searched with the learned potential PET-MAD, which also proposed the steps, and relaxed on r²SCAN+rVV10's forces at the k-point (¼, ¼, ¼). Values in r²SCAN, PBEsol and LDA are each relaxed again in that functional, on its own lattice, and HSE06's are single points on the r²SCAN+rVV10 structures. Energies, gaps and charges are taken on four k-points that include Γ, after a search for lower electronic states, which also tries spin in the main method, and in the others if the gap is narrow. A gap is between the last filled and the first empty level there, a defect's included. The smooth cutoff is centred at 570 eV, or 510 eV in HSE06. The film is a bulk cell with no surfaces, whose plane is held at this strain from the same composition's stress-free polar phase (positive is tensile). It can stretch and shear out of that plane. The polar phase's long axis is a, its polar and spacer layers alternate along b, and its polar axis is c. Space groups are those of the pure oxides. Each phase was tested for a plateau by relaxing its atoms further, towards 0.001 eV/Å, and then its cell if they moved, and any fall of over 0.5 meV per formula unit was kept. The cations are in one fixed quasi-random arrangement. The 4f shell of Gd is held in the core. Coordinations are Hoppe's effective ones, with their weighted bond lengths. PET-MAD tried each compensating vacancy or guest anion on each site in turn, separately in each stress-free phase. With several such vacancies that reaches only a few of their arrangements, so a phase's lowest one may lie several to tens of meV per formula unit under the one that is given. The search for the tetragonal phase leans against forms in which Hf and Zr lose their eighth bond, and of two searches for a sevenfold phase, one that keeps it whole is preferred to one that half collapses. Each rival phase is clamped to the same plane, in the lowest of the orientations that fit it best. The polar phase has the film's named orientation, and is listed again in its own lowest one, which is the fair match for its rivals. Lattices are in the first one's axes. The orientations that are tried follow the pure phase's shape and symmetry, so with dopants or vacancies an untried one can lie lower. The other methods keep the main one's orientations, which needn't be their lowest, as the functionals differ in how far they favour a denser one. A phase that wasn't found may last in an orientation that fits less well. Two cells' levels are lined up by the mean electrostatic potential at their O atoms. There is no vibrational, surface or interface energy.", "known_errors": ["The checks against measurements give mean differences, for r²SCAN+rVV10 unless another method is named. Our marks were set beforehand. A value's is in brackets, and changes between compositions or stresses have to be within 50% of their size, with 80% going the right way.", "The polar phase's lattice constants, against measured ones of HfO2 with Ce, Y or Zr and of ZrO2: 0.6% off on 16 values (mark 1%). This met our marks.", "The HSE06 gap, against a film of Hf0.5Zr0.5O2: 6% too high on 1 value (mark 10%). This met our marks.", "The tetragonal phase's energy over the monoclinic's at 0 K, against the heats of that change in hot HfO2 and ZrO2: 28% too high on 2 values (mark 30%); the change is 98% off. This missed our marks.", "Whether the dopants with which one lab found a high remanent polarisation (Y, La, Sr, Ba, Nd, Sm and Er) favour polar over monoclinic HfO2, at 6.25%, more than those with a low one (Al, Ga, In, Mg, Co and Ni): 42 of 42 pairs go the right way. This met our marks. The order within either group wasn't tested.", "Which way HfO2's phases move with more Y, Sr, Ba, Mg or Ce, against experiment: 5 of 6 go the right way. This met our marks. The wrong one is Mg's.", "Other dopants weren't checked, nor the effects of vacancies or strain.", "VASP's r²SCAN+rVV10 differs by 6% on 23 energies (of 36 meV per formula unit on average).", "In undoped crystals, on 33 energies (of 47 meV per formula unit on average), the differences from the RPA are 6% for r²SCAN+rVV10, 33% for r²SCAN, 13% for PBEsol, 35% for LDA and 50% for HSE06.", "A doped cell's stress-free phases are searched twice, the second time harder. So a lower form may remain.", "Another quasi-random arrangement of the dopants changed 84 energies between phases by 24% on average, and 28 meV per formula unit at most."], "energy_over_the_antipolar_phase_meV_per_formula_unit": {"tetragonal (P4₂/nmc)": {"r²SCAN+rVV10": -49.9, "r²SCAN": -44.2, "PBEsol": -48.3, "LDA": -65.0, "HSE06": -44.7, "methods_agree_on_the_sign": "yes"}}, "lowest_of_these": {"r²SCAN+rVV10": "tetragonal", "r²SCAN": "tetragonal", "PBEsol": "tetragonal", "LDA": "tetragonal", "HSE06": "tetragonal"}, "phases": {"polar orthorhombic (Pca2₁)": {"search": "PET-MAD relaxed 17 starts, of which 17 kept this phase, and r²SCAN+rVV10 refined 1.", "not_found": "In r²SCAN+rVV10 it relaxed to a structure nearer to the tetragonal phase. It ended 0.23 Å rms from the pure tetragonal phase, with 0 atoms over 0.7 Å from its sites, and 15% of the way to the antipolar phase. That end lies at -20.2 meV per formula unit from the antipolar phase."}, "monoclinic (P2₁/c)": {"search": "PET-MAD relaxed 2 starts, of which 0 kept this phase, and r²SCAN+rVV10 refined 1.", "not_found": "In r²SCAN+rVV10 it relaxed to a structure nearer to the tetragonal phase. It ended 0.21 Å rms from the pure tetragonal phase, with 0 atoms over 0.7 Å from its sites, and 13% of the way to the antipolar phase. That end lies at -28.1 meV per formula unit from the antipolar phase."}, "antipolar orthorhombic (Pbca)": {"search": "PET-MAD relaxed 22 starts, of which 21 kept this phase, and r²SCAN+rVV10 refined 4.", "r²SCAN+rVV10": {"a_b_c_A": [5.215, 5.129, 5.094], "angles_deg": [88.3, 89.3, 88.4], "volume_per_cation_site_A3": 34.04, "by_element": {"Gd": {"coordination": 7.0, "bond_A": 2.319, "bader_charge_e": 2.21}, "Zr": {"coordination": 6.6, "bond_A": 2.134, "bader_charge_e": 2.68}, "O": {"coordination": 3.4, "bond_A": 2.148, "bader_charge_e": -1.35}}, "mean_stress_in_the_plane_GPa": -5.5}, "r²SCAN": {"a_b_c_A": [5.23, 5.142, 5.105], "angles_deg": [88.3, 89.4, 88.4]}, "PBEsol": {"a_b_c_A": [5.198, 5.118, 5.085], "angles_deg": [88.3, 89.3, 88.4]}, "LDA": {"a_b_c_A": [5.15, 5.079, 5.05], "angles_deg": [88.3, 89.3, 88.4]}, "gap_eV": {"r²SCAN+rVV10": 4.2, "r²SCAN": 4.22, "PBEsol": 3.7, "LDA": 3.7, "HSE06": 5.32}, "lowest_sites_found": [{"what": "anion vacancy", "bonded_sites": ["Gd", "Zr", "Zr"], "nearest_dopant_A": 2.0, "nearest_vacancy_A": 5.3}, {"what": "anion vacancy", "bonded_sites": ["Zr", "Zr", "Zr"], "nearest_dopant_A": 3.6, "nearest_vacancy_A": 5.3}]}, "tetragonal (P4₂/nmc)": {"search": "PET-MAD relaxed 19 starts, of which 19 kept this phase, and r²SCAN+rVV10 refined 4.", "r²SCAN+rVV10": {"a_b_c_A": [5.144, 5.125, 5.142], "angles_deg": [87.8, 89.6, 89.2], "volume_per_cation_site_A3": 33.86, "by_element": {"Gd": {"coordination": 7.8, "bond_A": 2.354, "bader_charge_e": 2.22}, "Zr": {"coordination": 6.8, "bond_A": 2.151, "bader_charge_e": 2.69}, "O": {"coordination": 3.5, "bond_A": 2.17, "bader_charge_e": -1.36}}, "mean_stress_in_the_plane_GPa": -2.7, "rms_shift_from_the_pure_phase_A": 0.23, "share_of_Hf_and_Zr_with_eight_bonds_of_those_that_vacancies_allow": 0.76}, "r²SCAN": {"a_b_c_A": [5.154, 5.141, 5.158], "angles_deg": [87.8, 89.6, 89.2]}, "PBEsol": {"a_b_c_A": [5.129, 5.112, 5.126], "angles_deg": [87.9, 89.6, 89.2]}, "LDA": {"a_b_c_A": [5.087, 5.067, 5.079], "angles_deg": [88.1, 89.7, 89.2]}, "gap_eV": {"r²SCAN+rVV10": 4.4, "r²SCAN": 4.39, "PBEsol": 3.89, "LDA": 3.9, "HSE06": 5.55}, "lowest_sites_found": [{"what": "anion vacancy", "bonded_sites": ["Zr", "Zr", "Zr", "Zr"], "nearest_dopant_A": 4.2, "nearest_vacancy_A": 6.2}, {"what": "anion vacancy", "bonded_sites": ["Zr", "Zr", "Zr", "Zr"], "nearest_dopant_A": 4.2, "nearest_vacancy_A": 6.2}]}, "best-oriented polar": {"search": "PET-MAD relaxed 22 starts, of which 18 kept this phase, and r²SCAN+rVV10 refined 3.", "not_found": "In r²SCAN+rVV10 it relaxed to a structure nearer to the tetragonal phase. It ended 0.36 Å rms from the pure tetragonal phase, with 6 atoms over 0.7 Å from its sites, and 24% of the way to the antipolar phase. That end lies at -27.4 meV per formula unit from the antipolar phase."}, "non-polar orthorhombic (Pbcn)": {"not_found": "It wasn't found without stress, so it wasn't tried as a film."}}, "r²SCAN+rVV10_structure_of_the_polar_start's_end": {"cell_A": [[10.355, 0.203, 0.085], [-0.02, 10.219, 0.085], [-0.02, 0.203, 10.211]], "fractional_positions": {"Gd": "0.9968 0.0152 0.0143; 0.2457 0.4988 0.2687; 0.4891 0.4967 0.5119; 0.4952 0.7460 0.7663", "Zr": "0.9973 0.9960 0.5076; 0.0005 0.2493 0.2751; 0.9906 0.2458 0.7555; 0.0145 0.5155 0.0091; 0.9995 0.4997 0.5213; 0.0031 0.7494 0.2638; 0.9991 0.7574 0.7636; 0.2408 0.0039 0.2561; 0.2484 0.0082 0.7650; 0.2610 0.2493 0.0111; 0.2642 0.2292 0.5059; 0.2466 0.5013 0.7654; 0.2529 0.7580 0.0155; 0.2412 0.7484 0.5269; 0.5000 0.0026 0.0152; 0.5136 0.0064 0.5280; 0.5193 0.2588 0.2459; 0.4990 0.2552 0.7598; 0.4990 0.5010 0.0069; 0.5068 0.7394 0.2512; 0.7372 0.9928 0.2734; 0.7508 0.9897 0.7629; 0.7427 0.2444 0.9943; 0.7461 0.2527 0.5097; 0.7481 0.5183 0.2809; 0.7611 0.5105 0.7761; 0.7525 0.7556 0.0153; 0.7481 0.7449 0.5250", "O": "0.1469 0.1415 0.1406; 0.1108 0.1217 0.3858; 0.1426 0.1324 0.6369; 0.1166 0.1483 0.8799; 0.0765 0.3950 0.1661; 0.1325 0.3681 0.4299; 0.0841 0.4025 0.6868; 0.1628 0.4014 0.9296; 0.1370 0.6399 0.1297; 0.1036 0.6256 0.3905; 0.1279 0.6299 0.6347; 0.1136 0.6390 0.8819; 0.1092 0.8823 0.1517; 0.1469 0.8756 0.3945; 0.1082 0.8835 0.6451; 0.1459 0.8852 0.8911; 0.3965 0.1194 0.1472; 0.3546 0.0660 0.4070; 0.3986 0.1239 0.6455; 0.3593 0.1293 0.8911; 0.3777 0.3679 0.1261; 0.3880 0.3417 0.3794; 0.3356 0.3640 0.6392; 0.4011 0.3826 0.8770; 0.4006 0.6186 0.1395; 0.3643 0.6708 0.3882; 0.3686 0.6201 0.6465; 0.3555 0.6232 0.9025; 0.3581 0.8670 0.1624; 0.3587 0.8820 0.6213; 0.3882 0.8854 0.9016; 0.6471 0.1229 0.1359; 0.6041 0.1291 0.3876; 0.6497 0.1130 0.6339; 0.6048 0.1275 0.8899; 0.6386 0.3793 0.1233; 0.6405 0.3743 0.3712; 0.5998 0.3473 0.6195; 0.6441 0.3722 0.8670; 0.6436 0.6326 0.1436; 0.6208 0.6307 0.3871; 0.6438 0.6125 0.6405; 0.6244 0.6199 0.8999; 0.6061 0.8777 0.1394; 0.6191 0.8767 0.3906; 0.6214 0.8715 0.6390; 0.6440 0.8805 0.8956; 0.8900 0.1873 0.1254; 0.8545 0.1188 0.3783; 0.8981 0.1342 0.6209; 0.8513 0.1281 0.8691; 0.8844 0.3779 0.3767; 0.8464 0.3809 0.6341; 0.8949 0.3769 0.9080; 0.8912 0.6119 0.1517; 0.8604 0.6234 0.4047; 0.8873 0.6337 0.6503; 0.8675 0.6283 0.8989; 0.8508 0.8789 0.1432; 0.8876 0.8716 0.3892; 0.8618 0.8811 0.6332; 0.8875 0.8726 0.8843"}}, "run_times": ["one phase's search with PET-MAD, and its r²SCAN+rVV10 relaxations in our DFT code, 10 runs (94 atoms): 1,242 to 8,361 s each on 4 vCPUs (AMD EPYC).", "tighter r²SCAN+rVV10 relaxations of the phases in our DFT code, 3 runs (94 atoms): 60 to 67 s each on 8 vCPUs (AMD EPYC 9755, Intel Xeon).", "one phase's r²SCAN+rVV10 relaxations in our DFT code as a clamped film, with starts and steps from PET-MAD, 5 runs (94 atoms): 499 to 1,285 s each on 8 vCPUs (AMD EPYC 9755, Intel Xeon).", "r²SCAN+rVV10 single points in our DFT code, with a search for lower electronic states and Bader charges (94 atoms): 885 s on 8 vCPUs (AMD EPYC 9755).", "the phases, bands and saddle relaxed again in r²SCAN, in our DFT code, with steps from PET-MAD (94 atoms): 218 s on 8 vCPUs (AMD EPYC 9755).", "tighter r²SCAN relaxations of the phases in our DFT code (94 atoms): 93 s on 8 vCPUs (AMD EPYC 9755).", "r²SCAN single points in our DFT code, with a search for lower electronic states (94 atoms): 194 s on 8 vCPUs (AMD EPYC 9755).", "the phases, bands and saddle relaxed again in PBEsol, in our DFT code, with steps from PET-MAD (94 atoms): 137 s on 8 vCPUs (AMD EPYC 9755).", "tighter PBEsol relaxations of the phases in our DFT code (94 atoms): 99 s on 8 vCPUs (AMD EPYC 9755).", "PBEsol single points in our DFT code, with a search for lower electronic states (94 atoms): 138 s on 8 vCPUs (AMD EPYC 9755).", "the phases, bands and saddle relaxed again in LDA, in our DFT code, with steps from PET-MAD (94 atoms): 194 s on 8 vCPUs (AMD EPYC 9755).", "tighter LDA relaxations of the phases in our DFT code (94 atoms): 73 s on 8 vCPUs (AMD EPYC 9755).", "LDA single points in our DFT code, with a search for lower electronic states (94 atoms): 90 s on 8 vCPUs (AMD EPYC 9755).", "HSE06 single points in our DFT code, with a search for lower electronic states (94 atoms): 19 s on one H100."]}